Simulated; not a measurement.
{"series": "Capture at the (0/-1) level of v_Zn in crystalline InGaZnO₄, with Ga and Zn ordered in rows, alone and with a neighbouring defect", "what_changes": "the neighbour", "about": "These values are gathered from the members' own records, and the series may have further members that aren't given here. A pair of members is compared in the methods that have both. The methods disagree on it if two put it in opposite orders, each by more than any stated margin, and it's otherwise too close to tell if one is within that margin. Signs are counted likewise. A percentage is null where the mean size is within the margin. Agreement between methods doesn't show that they're right.", "quantities": [{"quantity": "the level above the valence band, in eV", "methods_and_checks": ["DFT, in supercells of 120 to 224 sites, with the screened hybrid HSE06, r²SCAN with 1/ε∞ of exact exchange (DD-r²SCAN), the middle-range hybrid HISS and plain r²SCAN. Each has its own band edges and its own curves, along the line between the two charges' minima. A small v is a vacancy. HSE06's levels passed their lab check, missing 55 measured ones, mostly in Si, Ge and GaN, by 0.13 eV on average (10% of the gap), while HISS's and r²SCAN's failed it. HSE06's differences within a host missed by 0.14 eV, nearly their own mean size, its only three in oxides were about 0.4 eV too shallow, and no gate oxide or silicon nitride was checked."], "members": [{"member": "v_Zn–v_Zn", "note": "Its own record has further notes.", "HSE06": 1.59, "DD-r²SCAN": 2.21, "HISS": 2.1, "r²SCAN": 0.65}, {"member": "v_Zn–H_i", "note": "0 is never the stable charge. Its own record has further notes.", "HSE06": 0.76, "DD-r²SCAN": 1.45, "HISS": 1.35}, {"member": "Li_Zn–v_Zn", "note": "-1 is never the stable charge.", "HSE06": 1.93, "DD-r²SCAN": 2.51, "HISS": 2.49, "r²SCAN": 0.87}, {"member": "Al_Zn–v_Zn", "note": "0 is never the stable charge. Its own record has further notes.", "HSE06": 0.84, "DD-r²SCAN": 1.51, "HISS": 1.4, "r²SCAN": 0.12}, {"member": "Si_Ga–v_Zn", "note": "0 is never the stable charge. Its own record has further notes.", "HSE06": 0.92, "DD-r²SCAN": 1.6, "HISS": 1.49}, {"member": "Ga_Zn–v_Zn", "note": "0 is never the stable charge. Its own record has further notes.", "HSE06": 0.84, "DD-r²SCAN": 1.5, "HISS": 1.4, "r²SCAN": 0.12}, {"member": "Sn_Ga–v_Zn", "note": "0 is never the stable charge. Its own record has further notes.", "HSE06": 0.88, "DD-r²SCAN": 1.53, "HISS": 1.42, "r²SCAN": 0.23}, {"member": "Sn_In–v_Zn", "note": "It lies on site 1 of In's 2 kinds (6 O at a mean 2.19 Å in the crystal). 0 is never the stable charge. Its own record has further notes.", "HSE06": 0.85, "DD-r²SCAN": 1.54, "HISS": 1.43}, {"member": "Hf_In–v_Zn", "note": "It lies on site 1 of In's 2 kinds (6 O at a mean 2.19 Å in the crystal). Its own record has further notes.", "HSE06": 0.88, "DD-r²SCAN": 1.56, "HISS": 1.45}]}, {"quantity": "the mean of the two charges' relaxation energies, in eV", "methods_and_checks": ["DFT, in supercells of 120 to 224 sites, with the screened hybrid HSE06, r²SCAN with 1/ε∞ of exact exchange (DD-r²SCAN), the middle-range hybrid HISS and plain r²SCAN. Each has its own band edges and its own curves, along the line between the two charges' minima. A small v is a vacancy. These missed their lab check: 20 in HSE06, mostly in GaN, were too large by 0.17 eV on average (53% of their mean), as an offset and not a factor, though changes within a host were good to 28%."], "members": [{"member": "v_Zn–v_Zn", "note": "Its own record has further notes. r²SCAN's rests on an extended curve.", "HSE06": 1.72, "DD-r²SCAN": 1.86, "HISS": 2.03, "r²SCAN": 1.29}, {"member": "v_Zn–H_i", "note": "0 is never the stable charge. Its own record has further notes. HSE06's and DD-r²SCAN's rest on an extended curve.", "HSE06": 1.39, "DD-r²SCAN": 1.48, "HISS": 1.54}, {"member": "Li_Zn–v_Zn", "note": "-1 is never the stable charge. r²SCAN's rests on an extended curve.", "HSE06": 1.57, "DD-r²SCAN": 1.68, "HISS": 1.73, "r²SCAN": 1.22}, {"member": "Al_Zn–v_Zn", "note": "0 is never the stable charge. Its own record has further notes. r²SCAN's rests on an extended curve.", "HSE06": 1.12, "DD-r²SCAN": 1.32, "HISS": 1.42, "r²SCAN": 0.38}, {"member": "Si_Ga–v_Zn", "note": "0 is never the stable charge. Its own record has further notes. r²SCAN's rests on an extended curve.", "HSE06": 1.16, "DD-r²SCAN": 1.38, "HISS": 1.51, "r²SCAN": 0.37}, {"member": "Ga_Zn–v_Zn", "note": "0 is never the stable charge. Its own record has further notes. r²SCAN's rests on an extended curve.", "HSE06": 0.98, "DD-r²SCAN": 1.16, "HISS": 1.26, "r²SCAN": 0.38}, {"member": "Sn_Ga–v_Zn", "note": "0 is never the stable charge. Its own record has further notes. r²SCAN's rests on an extended curve.", "HSE06": 0.95, "DD-r²SCAN": 1.15, "HISS": 1.25, "r²SCAN": 0.39}, {"member": "Sn_In–v_Zn", "note": "It lies on site 1 of In's 2 kinds (6 O at a mean 2.19 Å in the crystal). 0 is never the stable charge. Its own record has further notes.", "HSE06": 1.13, "DD-r²SCAN": 1.34, "HISS": 1.5}, {"member": "Hf_In–v_Zn", "note": "It lies on site 1 of In's 2 kinds (6 O at a mean 2.19 Å in the crystal). Its own record has further notes.", "HSE06": 1.13, "DD-r²SCAN": 1.35, "HISS": 1.52}], "agreement": {"margin": 0.03, "all methods": {"on_each_member's_sign": {"agree": 9, "disagree": 0}, "on_each_pair's_order": {"agree": 23, "disagree": 0, "too_close_to_tell": 13}}, "DD-r²SCAN against HSE06": {"on_each_member's_sign": {"agree": 9, "disagree": 0}, "on_each_pair's_order": {"agree": 30, "disagree": 0, "too_close_to_tell": 6}, "mean_difference": 0.174, "mean_absolute_difference_as_percent_of_the_mean_size": 14.1, "mean_absolute_difference_in_changes_between_members_as_percent_of_their_mean_size": 18.6}, "HISS against HSE06": {"on_each_member's_sign": {"agree": 9, "disagree": 0}, "on_each_pair's_order": {"agree": 28, "disagree": 0, "too_close_to_tell": 8}, "mean_difference": 0.29, "mean_absolute_difference_as_percent_of_the_mean_size": 23.4, "mean_absolute_difference_in_changes_between_members_as_percent_of_their_mean_size": 32.1}, "r²SCAN against HSE06": {"on_each_member's_sign": {"agree": 6, "disagree": 0}, "on_each_pair's_order": {"agree": 9, "disagree": 0, "too_close_to_tell": 6}, "mean_difference": -0.578, "mean_absolute_difference_as_percent_of_the_mean_size": 46.3, "mean_absolute_difference_in_changes_between_members_as_percent_of_their_mean_size": 56.0}}}, {"quantity": "the classical barrier to capturing an electron, in eV, where the level is in the gap and the curves give one under 2.5", "methods_and_checks": ["DFT, in supercells of 120 to 224 sites, with the screened hybrid HSE06, r²SCAN with 1/ε∞ of exact exchange (DD-r²SCAN), the middle-range hybrid HISS and plain r²SCAN. Each has its own band edges and its own curves, along the line between the two charges' minima. A small v is a vacancy. These missed their lab check: half of 16 in HSE06 were 0.12 to 2.3 eV where the measured activation energy is under 0.09, so a high one doesn't show that the real capture is slow."], "members": [{"member": "v_Zn–v_Zn", "note": "Its own record has further notes.", "HSE06": 0.08, "DD-r²SCAN": 0.01, "HISS": 0.02, "r²SCAN": 0.07}, {"member": "v_Zn–H_i", "note": "0 is never the stable charge. Its own record has further notes."}, {"member": "Li_Zn–v_Zn", "note": "-1 is never the stable charge.", "HSE06": 0.05, "DD-r²SCAN": 0.0, "HISS": 0.01, "r²SCAN": 0.06}, {"member": "Al_Zn–v_Zn", "note": "0 is never the stable charge. Its own record has further notes."}, {"member": "Si_Ga–v_Zn", "note": "0 is never the stable charge. Its own record has further notes.", "HSE06": 0.09}, {"member": "Ga_Zn–v_Zn", "note": "0 is never the stable charge. Its own record has further notes."}, {"member": "Sn_Ga–v_Zn", "note": "0 is never the stable charge. Its own record has further notes."}, {"member": "Sn_In–v_Zn", "note": "It lies on site 1 of In's 2 kinds (6 O at a mean 2.19 Å in the crystal). 0 is never the stable charge. Its own record has further notes."}, {"member": "Hf_In–v_Zn", "note": "It lies on site 1 of In's 2 kinds (6 O at a mean 2.19 Å in the crystal). Its own record has further notes.", "HSE06": 0.09}]}, {"quantity": "the classical barrier to capturing a hole, in eV, where the level is in the gap and the curves give one under 2.5", "methods_and_checks": ["DFT, in supercells of 120 to 224 sites, with the screened hybrid HSE06, r²SCAN with 1/ε∞ of exact exchange (DD-r²SCAN), the middle-range hybrid HISS and plain r²SCAN. Each has its own band edges and its own curves, along the line between the two charges' minima. A small v is a vacancy. These missed their lab check: half of 16 in HSE06 were 0.12 to 2.3 eV where the measured activation energy is under 0.09, so a high one doesn't show that the real capture is slow."], "members": [{"member": "v_Zn–v_Zn", "note": "Its own record has further notes. HSE06's, DD-r²SCAN's, HISS's and r²SCAN's rest on an extended curve.", "HSE06": 0.0, "DD-r²SCAN": 0.06, "HISS": 0.01, "r²SCAN": 0.01}, {"member": "v_Zn–H_i", "note": "0 is never the stable charge. Its own record has further notes. HSE06's and DD-r²SCAN's rest on an extended curve.", "HSE06": 0.07, "DD-r²SCAN": 0.0, "HISS": 0.0}, {"member": "Li_Zn–v_Zn", "note": "-1 is never the stable charge. HSE06's, DD-r²SCAN's, HISS's and r²SCAN's rest on an extended curve.", "HSE06": 0.05, "r²SCAN": 0.0}, {"member": "Al_Zn–v_Zn", "note": "0 is never the stable charge. Its own record has further notes. HSE06's, DD-r²SCAN's, HISS's and r²SCAN's rest on an extended curve.", "HSE06": 0.01, "DD-r²SCAN": 0.02, "HISS": 0.0, "r²SCAN": 0.04}, {"member": "Si_Ga–v_Zn", "note": "0 is never the stable charge. Its own record has further notes. HSE06's, DD-r²SCAN's, HISS's and r²SCAN's rest on an extended curve.", "HSE06": 0.0, "DD-r²SCAN": 0.02, "HISS": 0.0, "r²SCAN": 0.03}, {"member": "Ga_Zn–v_Zn", "note": "0 is never the stable charge. Its own record has further notes. HSE06's, DD-r²SCAN's, HISS's and r²SCAN's rest on an extended curve.", "HSE06": 0.0, "DD-r²SCAN": 0.06, "HISS": 0.01, "r²SCAN": 0.04}, {"member": "Sn_Ga–v_Zn", "note": "0 is never the stable charge. Its own record has further notes. HSE06's, DD-r²SCAN's, HISS's and r²SCAN's rest on an extended curve.", "HSE06": 0.0, "DD-r²SCAN": 0.08, "HISS": 0.01, "r²SCAN": 0.01}, {"member": "Sn_In–v_Zn", "note": "It lies on site 1 of In's 2 kinds (6 O at a mean 2.19 Å in the crystal). 0 is never the stable charge. Its own record has further notes. HSE06's and DD-r²SCAN's rest on an extended curve.", "HSE06": 0.01, "DD-r²SCAN": 0.02, "HISS": 0.0}, {"member": "Hf_In–v_Zn", "note": "It lies on site 1 of In's 2 kinds (6 O at a mean 2.19 Å in the crystal). Its own record has further notes. HSE06's and DD-r²SCAN's rest on an extended curve.", "HSE06": 0.02, "DD-r²SCAN": 0.02, "HISS": 0.0}]}]}